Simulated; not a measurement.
{"formula": "Fe5Pt4Au", "space_group": "P4/mmm", "property": "magnetic ground state among collinear orders", "method": {"name": "r²SCAN", "program": "dft", "known_error": "On metals of V to Ni other than oxides and halides in our tests, it told rightly whether a magnet has a net moment or is an antiferromagnet in 82 of 96, made strong magnets' net moments 14% too large on average, and gave moments to 13 of 22 that have no magnetic order. Its competing phases and elements may have used any of our builds. Put on one zero, their energies agreed within 0.13 meV per atom in nine of ten, but about one magnetic run in fifty ended in another state."}, "notes": ["The moments are spins alone, and a site's is that within a sphere whose radius is about 0.4 of its atom's shortest bond.", "A label such as Fe1 counts that element's sites, in the structure's order.", "The values with spin–orbit coupling rest on a further run, with no atom moved and the spins started along c. All the others leave it out.", "Moments that are too large can reverse the polarisation's sign, as they do in iron.", "r²SCAN puts the magnetic metals Cr, Fe and Co too low in energy beside many of their compounds, so one that has been made can seem unstable, most of all where that element is among its competing phases.", "In our tests r²SCAN made most magnetic metals' net moments too large, a few by over half. A weak moment can be several times too large, and even a large one may not be real."], "caution": "Some of these results are doubtful; see the notes after them.", "structure": {"cell": {"a": 2.736, "c": 18.845}, "sites": [["Fe", "1a", 0, 0, 0], ["Fe", "2g", 0, 0, 0.1973], ["Fe", "2g", 0, 0, 0.3937], ["Pt", "2h", 0.5, 0.5, 0.0986], ["Pt", "2h", 0.5, 0.5, 0.296], ["Au", "1d", 0.5, 0.5, 0.5]], "relaxed_in": "r²SCAN", "starting_structure": "a calculated one from the Alexandria database"}, "values": {"magnetic_order": "ferromagnetic", "kind_of_order_is_decided_in_this_method": false, "net_moment_μB_per_formula_unit": 17.41, "magnetisation_T": 1.44, "site_moments_μB": {"Fe1": 3.3, "Fe2": 3.29, "Fe3": 3.24, "Pt1": 0.41, "Pt2": 0.41, "Au": 0.06}, "spin_polarisation_at_fermi_level_percent": -59, "with_spin_orbit": {"sizes_of_spin_moments_μB": {"Fe": 3.25, "Pt": 0.39}, "net_spin_moment_μB_per_formula_unit": 17.26}, "without_it_on_the_same_k_points": {"sizes_of_spin_moments_μB": {"Fe": 3.26, "Pt": 0.4}, "net_spin_moment_μB_per_formula_unit": 17.29}, "list_of_orders": [{"order": "parallel spins", "energy_meV_per_magnetic_atom": 0}, {"order": "spins opposed in none of the Fe1–Fe1 pairs at 2.74 Å, none of the Fe2–Fe3 pairs at 3.70 Å, none of the Fe1–Fe2 pairs at 3.72 Å and all of the Fe3–Fe3 pairs at 4.01 Å", "energy_meV_per_magnetic_atom": 5.2}, {"order": "spins opposed in none of the Fe1–Fe1 pairs at 2.74 Å, none of the Fe2–Fe3 pairs at 3.70 Å, all of the Fe1–Fe2 pairs at 3.72 Å and none of the Fe3–Fe3 pairs at 4.01 Å", "energy_meV_per_magnetic_atom": 15.1}, {"order": "spins opposed in all of the Fe1–Fe1 pairs at 2.74 Å, all of the Fe2–Fe3 pairs at 3.70 Å, all of the Fe1–Fe2 pairs at 3.72 Å and all of the Fe3–Fe3 pairs at 4.01 Å", "energy_meV_per_magnetic_atom": 130}]}, "ground_state": {"method": "r²SCAN", "program": "dft", "energy_above_hull_meV_per_atom": 28}, "notes_on_the_results": {"notes": ["By their coarse meshes of k-points, the list's energies can be several meV off.", "The polarisation is averaged over about 0.1 eV, and is negative since it favours the minority spin.", "The magnetic order is undecided, since the lowest states are too close to rank with confidence. One of them has opposed spins and no net moment, and the values are for another.", "This is the lowest state found from 27 collinear starts. The list's distances and energies, per Fe, are from rougher runs with fewer k-points, on the structure relaxed from parallel spins. With the full k-points, and relaxed only where that promised a gain, the best other state lies 3.5 meV per Fe higher. The list leaves out further states, from +20 up."]}}